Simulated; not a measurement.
{"formula": "LuCoO2", "space_group": "R-3m", "property": "Bader charges", "method": {"name": "r²SCAN+U (U = 2.3 eV on Co), with Bader's analysis of the density", "program": "our DFT code", "known_error": "In our tests on over 100 crystals, our DFT code's and VASP's mean charges of an element differed by 0.01 e in the median, and by about 0.3 e at most, in perchlorates, where our DFT code's match a calculation with all the electrons."}, "notes": ["A Bader charge is not an oxidation state: in a salt it's usually smaller, and in an alloy it also counts how the atoms share the space.", "Our own script averages the atoms' charges, and gives any maximum of the density on a bond between two like atoms of a non-metal or metalloid to those atoms.", "The remaining notes are on the crystal's structure and ground state.", "In our tests on oxides, the gap in r²SCAN with a U missed measured ones by 0.5 eV on average, and was about as often too wide as too narrow.", "r²SCAN+U can choose the wrong magnetic order, or give one to a crystal that really has none."], "caution": "The crystal's structure or ground state is in some doubt; see the notes after the results.", "structure": {"cell": {"a": 3.444, "c": 17.181}, "sites": [["Lu", "3a", 0, 0, 0], ["Co", "3b", 0, 0, 0.5], ["O", "6c", 0, 0, 0.3924]], "relaxed_in": "r²SCAN+U (U = 2.3 eV on Co)", "starting_structure": "a calculated one from the Alexandria database"}, "values": {"mean_charges_e": {"Lu": 2.2, "Co": 0.61, "O": -1.41}, "mean_basin_volumes_Å3": {"Lu": 12.0, "Co": 18.9, "O": 13.9}}, "ground_state": {"method": "r²SCAN+U", "program": "our DFT code", "energy_above_hull_meV_per_atom": 227, "magnetic_order": "antiferromagnetic"}, "notes_on_the_results": {"notes": ["The remaining notes are on the crystal's structure and ground state.", "The lowest calculated mixture of competing phases rests on the fitted energy of Co, with which that metal's compounds are usually off by 0.1 eV for each of its atoms, and seldom by over 0.3. Alloys and other metal-rich compounds of Co are left out in r²SCAN+U, and one of them might lower the mixture."]}, "run_times": {"this_property": ["Our DFT code, r²SCAN+U single point with Bader charges (8 atoms, 392 k-points, spin-polarised): 36 s on 16 vCPUs (Intel Xeon)."]}}